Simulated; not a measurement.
{"formula": "Ba3ZnO4", "space_group": "R-3c", "property": "electronic permittivity and Born charges", "method": {"name": "HSE06 perturbation theory, with the ions held, on the structure from r²SCAN", "program": "dft", "known_error": "In our tests of HSE06 on 19 crystals without moments, the electronic permittivity was typically 2% from the measured one, and at worst 35% too low."}, "notes": ["The indices and the reflectance, at normal incidence, hold well below the gap and above the vibrations, and the polarisability is by Clausius and Mossotti's relation. A single permittivity is a mean over directions, and the single index and the reflectance follow from the mean electronic permittivity. The principal indices are listed lowest first, and the birefringence is their spread.", "Tensors have x along a and y in the plane of a and b, and a Born tensor is that of the atom at its site's listed position, with a row for each direction of the field. An element's sites are numbered in the structure's order.", "The structure's stability wasn't tested in HSE06.", "The remaining notes are on the crystal's structure and ground state.", "The gap in r²SCAN is typically 20 to 30% too narrow, by our tests."], "values": {"electronic_permittivity": 3.73, "refractive_index": 1.93, "principal_refractive_indices": [1.907, 1.944, 1.944], "birefringence": 0.036, "reflectance_below_the_gap": 0.101, "electronic_polarisability_Å3_per_formula_unit": 17.0, "electronic_permittivity_tensor": [[3.78, 0, 0], [0, 3.78, 0], [0, 0, 3.64]], "born_charges_e": [{"site": "Ba", "mean": 2.67, "tensor": [[2.76, 0, 0], [0, 2.58, 0.22], [0, 0.31, 2.67]]}, {"site": "Zn", "mean": 1.57, "tensor": [[2.09, 0, 0], [0, 2.09, 0], [0, 0, 0.52]]}, {"site": "O1", "mean": -2.66, "tensor": [[-2.75, 0.1, 0], [-0.1, -2.75, 0], [0, 0, -2.46]]}, {"site": "O2", "mean": -2.31, "tensor": [[-2.58, 0, 0], [0, -2.31, -0.15], [0, -0.1, -2.03]]}]}, "structure": {"cell": {"a": 7.904, "c": 16.534}, "sites": [["Ba", "18e", 0.4118, 0, 0.25], ["Zn", "6a", 0, 0, 0.25], ["O", "6b", 0, 0, 0], ["O", "18e", 0.7624, 0, 0.25]], "relaxed_in": "r²SCAN", "starting_structure": "a calculated one, made by putting other elements into a structure from the Materials Project or the Crystallography Open Database and relaxing it with the learned potential PET-OMat"}, "ground_state": {"method": "r²SCAN", "program": "dft", "energy_above_hull_meV_per_atom": 27, "magnetic_order": "none"}, "run_times": {"this_property": ["HSE06 single point (16 atoms, 3×3×3 k-mesh): 20 s on 16 vCPUs (AMD EPYC).", "HSE06 DFPT permittivity and Born charges with their ground state (16 atoms, 3×3×3 k-mesh): 3.5 min on 32 vCPUs (AMD EPYC).", "Together these used 2.0 vCPU-hours."]}}